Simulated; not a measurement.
{"formula": "Li3YTe3", "space_group": "R-3", "property": "band gap", "method": {"name": "HSE06, without phonons or spin–orbit coupling, but for the values that name the coupling", "program": "dft", "known_error": "In our tests on 150 semiconductors to which it gave 1 to 4 eV, HSE06 missed the measured gap by 0.3 eV on average, and was up to about 1 eV too narrow in ionic ones."}, "notes": ["HSE06's band edges were sought on its k-mesh, at points where the ground state's bands lie at or near their edges, and where its own levels pointed to a narrower gap. So a place that symmetry doesn't fix is usually taken from those bands, and is only rough.", "The change that spin–orbit coupling makes to the gap is from HSE06 made self-consistent with it.", "In our tests on 16 gaps under 4 eV, HSE06 with the coupling was 0.2 eV narrower than measured on average, and it can be 1 eV narrower in an ionic crystal.", "Coordinates of k are in the reciprocal axes of the conventional cell."], "values": {"band_gap_eV": 2.51, "gap_type": "indirect", "valence_top_at": "Γ", "conduction_bottom_at": "zone-boundary point k = (0.5, 0, 0.5)", "least_direct_gap_eV": 2.98, "least_direct_gap_at": "near k = (0.3, 0.07, 0.19)", "band_gap_with_spin_orbit_eV": 2.26, "least_direct_gap_with_spin_orbit_eV": 2.8}, "structure": {"cell": {"a": 7.836, "c": 21.623}, "sites": [["Li", "18f", 0.007, 0.3145, 0.1218], ["Y", "6c", 0, 0, 0.3344], ["Te", "18f", 0.0039, 0.3559, 0.9187]], "relaxed_in": "r²SCAN+rVV10", "starting_structure": "a calculated one from the Alexandria database"}, "ground_state": {"method": "r²SCAN+rVV10", "program": "dft", "energy_above_hull_meV_per_atom": 33, "band_gap_eV": 2.13, "band_gap_with_spin_orbit_eV": 1.9, "magnetic_order": "none"}, "run_times": {"this_property": ["HSE06 single point with band energies, 2 runs (14 atoms): 29 s (3×3×3 k-mesh, bands at 4 k-points) and 38 s (16 k-points, bands at 2 k-points) on 16 vCPUs (Intel Xeon).", "HSE06+SOC single point with band energies (14 atoms, 16 k-points, bands at 2 k-points): 1.8 min on 32 vCPUs (Intel Xeon).", "Together these used 74 vCPU-minutes."]}}